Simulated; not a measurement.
{"formula": "YAgTeSe", "space_group": "Cmm2", "property": "lattice thermal conductivity", "of": {"temperature_K": 300}, "method": {"name": "the phonons' Boltzmann equation with three-phonon, four-phonon and isotope scattering, and wave-like tunnelling between branches, on forces from r²SCAN+rVV10", "program": "The DFT code, phono3py 4.13 and FourPhonon 1.3, with our own scripts for the force constants", "known_error": "In our test of r²SCAN near 300 K on 7 crystals with such strongly damped phonons, it was typically a factor of 1.4 from the measured value, and mostly too low."}, "notes": ["Te and Se are ordered here on sites with like surroundings, over which a real sample may mix them at random. The conductivity is the ordered model's. Scattering by disorder is left out, so the disordered alloy's may be several times lower, above all where it mixes unlike masses.", "The conductivity is a mean over directions, for the perfect lattice as it is at 0 K, whether or not that survives to this temperature.", "The force constants were fitted to the forces in 178 randomly displaced supercells, with Born charges found by perturbation theory with r²SCAN.", "The strongest bonds set the cubic forces' share, which says little of a loosely held atom.", "The carriers' medians are weighted by the heat that each mode carries, and that of the free path needn't be the product of the other two. These medians follow whichever modes still carry the heat, so more scattering can raise them.", "Branches are counted from the lowest at each wavevector.", "The phonons' mesh has 1,470 wavevectors, and a listed mode's share of the heat is that of all its equivalent wavevectors together. The modes nearest Γ also stand for the longer waves that the mesh misses, so their shares, and those of the lowest frequencies, depend on the mesh. The four-phonon rates are sampled at random, so the lifetime and share of a mode that is scattered mostly that way can be far off.", "Tunnelling between branches is in the conductivity, and is left out of the shares of the heat and of the medians.", "Wavevectors q are in the reciprocal axes of the conventional cell.", "The values leave out spin–orbit coupling.", "The remaining notes are on the crystal's structure and ground state.", "r²SCAN+rVV10 puts Cu's and Ag's filled d levels too high, so such a compound's gap is typically 0.6 to 1.1 eV too narrow, and can close."], "caution": "Some of these results are doubtful; see the notes after them.", "structure": {"cell": {"a": 9.398, "b": 10.317, "c": 4.388}, "sites": [["Ag", "4c", 0.25, 0.25, 0], ["Y", "2a", 0, 0, 0.1556], ["Y", "2b", 0, 0.5, 0.7437], ["Te", "4e", 0, 0.2069, 0.6622], ["Se", "4d", 0.3002, 0, 0.2307]], "relaxed_in": "r²SCAN+rVV10", "starting_structure": "a calculated one from the Open Quantum Materials Database"}, "values": {"conductivity_W_per_m_K": 0.95, "conductivity_by_axis_W_per_m_K": {"a": 1.0, "b": 0.95, "c": 0.9}, "isotopically_pure_conductivity_W_per_m_K": 0.96, "conductivity_in_100_nm_grains_W_per_m_K": 0.76, "conductivity_by_axis_within_one_100_nm_grain_W_per_m_K": {"a": 0.83, "b": 0.78, "c": 0.66}, "frequency_below_which_heat_is_carried_in_100_nm_grains_cm-1": {"50%": 39, "90%": 161}, "percent_of_heat_by_the_lowest_three_branches_in_100_nm_grains": 49, "lattice_thermal_diffusivity_mm2_per_s": 0.63, "isochoric_heat_capacity_MJ_per_m3_K": 1.52, "heat_carriers": {"median_free_path_nm": 16, "median_speed_km_per_s": 1.7, "median_lifetime_ps": 9.1, "percent_of_heat_capacity_that_carries_half_the_heat": 0.58}, "frequency_below_which_heat_is_carried_cm-1": {"50%": 26, "90%": 147}, "percent_of_heat_by_frequency_cm-1": {"0 to 20": 38, "20 to 40": 25, "40 to 60": 7, "60 to 80": 7, "80 to 100": 7, "100 to 120": 3, "120 to 140": 2, "140 to 160": 3, "160 to 180": 2, "180 to 200": 4, "over 200": 1}, "percent_of_heat_by_branch": {"1": 22, "2": 25, "3": 16, "4": 4, "5": 1, "6": 2, "7 to 24": 30}, "modes_that_carry_the_most_heat": [{"branch": 3, "at": "q = (0, 0, 1/15)", "equivalent_wavevectors": 2, "frequency_cm-1": 17, "speed_km_per_s": 3.3, "lifetime_ps": 50, "percent_of_heat": 3.8}, {"branch": 2, "at": "q = (0, 1/7, 0)", "equivalent_wavevectors": 2, "frequency_cm-1": 10, "speed_km_per_s": 2.1, "lifetime_ps": 120, "percent_of_heat": 3.0}, {"branch": 1, "at": "q = (0, 0, 1/15)", "equivalent_wavevectors": 2, "frequency_cm-1": 9, "speed_km_per_s": 1.9, "lifetime_ps": 120, "percent_of_heat": 2.9}, {"branch": 2, "at": "q = (0, 0, 1/15)", "equivalent_wavevectors": 2, "frequency_cm-1": 11, "speed_km_per_s": 2.0, "lifetime_ps": 95, "percent_of_heat": 2.8}, {"branch": 2, "at": "q = (1/7, 0, 0)", "equivalent_wavevectors": 2, "frequency_cm-1": 10, "speed_km_per_s": 1.8, "lifetime_ps": 120, "percent_of_heat": 2.7}, {"branch": 1, "at": "q = (1/7, 1/7, 0)", "equivalent_wavevectors": 4, "frequency_cm-1": 14, "speed_km_per_s": 1.9, "lifetime_ps": 64, "percent_of_heat": 2.6}, {"branch": 2, "at": "q = (1/7, 0, 1/15)", "equivalent_wavevectors": 4, "frequency_cm-1": 14, "speed_km_per_s": 1.9, "lifetime_ps": 52, "percent_of_heat": 2.1}, {"branch": 2, "at": "q = (0, 1/7, 1/15)", "equivalent_wavevectors": 4, "frequency_cm-1": 12, "speed_km_per_s": 1.8, "lifetime_ps": 50, "percent_of_heat": 1.7}], "heat_capacity_weighted_anharmonic_linewidth_percent_of_frequency": 6.5, "cubic_forces_at_classical_thermal_displacements_percent_of_harmonic": 24, "four_phonon_percent_of_heat_carrying_phonons_scattering": 18, "tunnelling_percent_of_conductivity": 22}, "ground_state": {"method": "r²SCAN+rVV10", "program": "dft", "energy_above_hull_meV_per_atom": 48, "magnetic_order": "none"}, "notes_on_the_results": {"notes": ["The conductivity would be 19% higher without four-phonon scattering, and unchanged in the relaxation-time approximation.", "Our own correction for the longest sound waves, which phono3py's mesh samples poorly, gives 11% of the conductivity.", "The grains' walls are taken to scatter every phonon. The conductivity in grains includes 0.21 W/(m K) of tunnelling, which was calculated again with the walls' scattering added to the modes' widths. The values by axis within one grain include tunnelling.", "Tunnelling isn't calculated again for the mean values without four-phonon scattering and with one isotope of each element, but is held at 0.21 W/(m K).", "By the fitted force constants, the lowest optical mode at Γ is 31 cm⁻¹, with 68% of its kinetic energy on Ag, 22% on Te and 11% on Se; and the lowest mode of the waves that double the cell, at q = (1, 0, 1/2), is 30 cm⁻¹, with 59% of its kinetic energy on Ag, 19% on Te and 12% on Se. Under 40 cm⁻¹ the fit can be off by tens of cm⁻¹, and can hide a weak instability. A mode can be low because its atoms are heavy, so these shares needn't show which atom is held most loosely.", "At 300 K its phonons are strongly damped. Heat then also shifts their frequencies, which is left out, and can change the value by a third or more.", "A separate calculation of its harmonic spectrum, by frozen waves, found no imaginary mode at its own wavevectors."]}, "run_times": {"this_property": ["Drawing of randomly displaced supercells: 2 s on 4 vCPUs (AMD EPYC).", "r²SCAN+rVV10 single point, 140 runs: from 6 s (32 atoms, 2×2×2 k-mesh) to 50 s (40 atoms, 12 k-points) on 16 vCPUs, summing to 42 min.", "r²SCAN+rVV10 single point, 42 runs: from 19 s to 44 s (both of those: 24 atoms, 12 k-points) on 4 vCPUs (Intel Xeon), summing to 23 min.", "r²SCAN DFPT permittivity and Born charges with their ground state (8 atoms, 120 k-points, further k-points of its own for the field's response): 67 s on 16 vCPUs (Intel Xeon).", "phono3py and FourPhonon, phonon Boltzmann transport with three-phonon scattering and randomly sampled four-phonon processes, after a fit of force constants to given forces (8 atoms, 1,470 three-phonon q-points): 5.2 min on 16 vCPUs (AMD EPYC).", "Together these used 14 vCPU-hours."]}}